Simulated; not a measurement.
{"formula": "Ta3Mn8Si", "space_group": "P3m1", "property": "plasma frequency and Fermi velocity", "method": {"name": "r²SCAN", "program": "The DFT code and BoltzTraP2 26.3.1", "known_error": "In our tests on 28 metals, its plasma frequencies missed the measured ones by 13% in the median and were mostly too high, most of all in the magnets Fe and FeSn, at 1.7 and 2.6 times the measured."}, "notes": ["BoltzTraP2 interpolated the bands from 1352 irreducible k-points. The sums over the Fermi surface are at 300 K, without spin–orbit coupling, averaged over magnetic domains. The plasma frequency is Drude's, unscreened. All electrons are taken to have one mean free path λ, which isn't calculated. Correlations that make electrons heavier are left out.", "These are the figures of the magnetic order that is given, and can change much with that order.", "The remaining notes are on the crystal's structure and ground state.", "A non-collinear magnetic order, of which none was calculated, may be lower.", "r²SCAN can give a metal moments that are too large, or that the real one lacks, and can choose the wrong order."], "caution": "The crystal's structure or ground state is in some doubt; see the notes after the results.", "values": {"plasma_frequency_eV": 1.2, "rms_fermi_velocity_1e5_m_per_s": 0.97, "resistivity_times_mean_free_path_1e-16_ohm_m2": 36.4, "lowest_plasma_frequency_eV": 1.16, "highest_plasma_frequency_eV": 1.22, "resistivity_times_mean_free_path_along_best_axis_1e-16_ohm_m2": 35.8, "resistivity_times_mean_free_path_along_worst_axis_1e-16_ohm_m2": 37.8}, "structure": {"cell": {"a": 4.881, "c": 7.84}, "sites": [["Ta", "1a", 0, 0, 0], ["Ta", "1a", 0, 0, 0.3712], ["Ta", "1b", "1/3", "2/3", 0.515], ["Mn", "1c", "2/3", "1/3", 0.428], ["Mn", "1c", "2/3", "1/3", 0.932], ["Mn", "3d", 0.4942, 0.5058, 0.18], ["Mn", "3d", 0.8373, 0.1627, 0.686], ["Si", "1b", "1/3", "2/3", 0.8709]], "relaxed_in": "r²SCAN", "starting_structure": "a calculated one from the Alexandria database"}, "ground_state": {"method": "r²SCAN", "program": "dft", "energy_above_hull_meV_per_atom": 145, "magnetic_order": "antiferromagnetic"}, "notes_on_the_results": {"notes": ["The plasma frequency is 1.22 eV in the ab plane and 1.16 along c, with a root mean square of 1.20. On their own k-mesh, these sums have 0.79 states per eV and atom at the Fermi level.", "The resistivity times λ is 35.8 × 10⁻¹⁶ Ω m² in the ab plane and 37.8 along c, with a harmonic mean of 36.4.", "The remaining notes are on the crystal's structure and ground state.", "In its magnetic order, a distortion strains the crystal by up to 1.1% and shifts atoms by up to 0.08 Å, which is averaged out in the structure that is given."]}, "run_times": {"this_property": ["r²SCAN single point with band energies, 15 runs (24 atoms, 400 k-points, spin-polarised): from 3.3 min (bands at 160 k-points) to 7.2 min (bands at 270 k-points) on 16 vCPUs (Intel Xeon), summing to 80 min.", "BoltzTraP2, band interpolation and Boltzmann transport, 4 runs (24 atoms, 22 bands): from 5 s (72 irreducible k-points) to 12 s (1,352 irreducible k-points) on 4 vCPUs (Intel Xeon), summing to 28 s.", "Together these used 21 vCPU-hours."]}}